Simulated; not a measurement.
{"pair": "Tc–Te", "atomic_numbers": [43, 52], "series": ["Short-range repulsion between Tc and another atom", "Short-range repulsion between Te and another atom"], "about": "The energy of two neutral atoms as they're pushed together, over that of the separate atoms in the same method. It sets how an ion scatters and slows in plasma etching, sputtering and implantation. Each value is that of the lowest electronic state found with the nuclei at rest. A real collision can be too fast to stay in that state, and can eject electrons, and in a solid the neighbours change the last few eV.", "method": "All-electron calculations in PySCF, spin-unrestricted, with scalar relativity (spin-free X2C), Gaussian nuclei, density fitting and no spin–orbit coupling. The basis is Dyall's uncontracted all-electron triple-zeta one, to which we added even-tempered diffuse functions, and d and f functions in its gaps. It has no counterpoise correction. Of the functionals, r²SCAN is the main one, and only ωB97M-V has a term for dispersion.", "search": "At each distance r²SCAN searched the spins and the numbers of filled σ, π, δ and φ orbitals, in the like double-zeta basis, with real orbitals and the symmetry C2v. It moved one electron at a time, tried the neighbouring distances' configurations and orbitals, and tried opposite spins on the two atoms. The other methods ranked up to twelve of its configurations within 2 eV of its lowest, in that basis. Its own lowest few and each of theirs were then run in the triple-zeta basis, where each method gives its lowest. They all start from r²SCAN's orbitals, so they can miss a state that it puts higher or lacks, as where Hartree–Fock would part the two spins further, or slide into another of the same symmetry. No solution's stability was tested, so one may be a saddle point, and too high. For each free atom, up to eight within 2 eV were run in every method. A d-block atom was also run from every high-spin filling of its s and d orbitals, and of their hybrids. Under about 100 eV, Hartree–Fock then made a like search of its own for the pair, and gives the lower of its two results. MP2 and CCSD(T) weren't run on that search's states. Since r²SCAN doesn't keep Tc's d⁵s², every method, with MP2 and CCSD(T), was also run under about 15 eV from the free atoms' Hartree–Fock orbitals, with Tc in that state and any spins opposed, and gives its lowest result.", "correlated_methods": "CCSD(T) is unrestricted MP2 in the triple-zeta basis, plus the difference between CCSD(T) and MP2 in the double-zeta one, without its highest empty orbitals. For the pair it's the lowest over the configurations that are lowest in r²SCAN, ωB97M-V or MP2. A run with an amplitude over 0.6 has broken down, and isn't counted, for the pair or for an atom. CCSD(T) also needs the same Hartree–Fock determinant in both bases. So under 100 eV it isn't given where a jump in the difference between their MP2 correlation energies suggests otherwise, as at about 0.2% of points. MP2 and CCSD(T) correlate the outer 31 of the 95 electrons, and are given only at distances where a gap still lies between those and the rest. In MP2 tests of four heavy pairs that freeze shallow shells, that raised the repulsion by up to 4% at 20 to 110 eV, and by up to 16% at a few eV.", "formulas": "ZBL, Kr–C and Molière aren't calculations of this pair. They're the general screened Coulomb formulas that simulators of sputtering and implantation use, with the last two on Firsov's screening length, as in SDTrimSP's manual (Mutzke et al., report IPP 2019-02).", "numerical_checks": "A sample of 89 pairs was searched again, about twice as widely. Atoms with open d shells are the hardest to search, and there is one such atom in 39 of those pairs, and two in 14. Of the sample's 1845 distances, the second search was over 0.05 eV lower at 5 (at worst by 0.08 eV, for Mg–La at 2.2 Å, or 4% of its energy of 2.11 eV), and the first at 4 (at worst by 0.12 eV, for Br–Zr at 2 Å, or 7.1% of its energy of -1.67 eV). At 24 test geometries of 12 pairs, a much finer grid, exact integrals on the same density, and dropping fewer nearly dependent functions each moved r²SCAN's repulsion by at most 0.004 eV, and at most 0.7%.", "lab_check": "This sort of pair hasn't been checked against measurements, which we have only for pairs of noble gases. Pairs of noble gases missed our check against 26 curves of 14 pairs, which were fitted to the scattering of fast beams between 1954 and 1974, and mostly come from one review (Leonas, Sov. Phys. Usp. 15, 266 (1973)). At the middles of those curves, from 0.4 to 78 eV, r²SCAN's closest approach is off by a mean 5.4% (the mark was 5%, the signed mean is +3.7% and the worst 13%), CCSD(T)'s by 5.4% and the ZBL formula's by 9.7%. In its changes between pairs, of a mean 0.61 Å, r²SCAN is off by 21% (the mark was a third), with the right sign in 219 of the 222 over 0.1 Å.", "doubts": ["Some of these results are doubtful; see the notes after them."], "free_atoms_in_r²SCAN": {"Tc": {"spin": 5, "highest_filled_level_eV": -3.62}, "Te": {"spin": 2, "highest_filled_level_eV": -5.5}}, "energies_eV": [{"distance_Å": 0.35, "r²SCAN": 8621.7, "LDA": 8595.8, "PBE0": 8615.7, "ωB97M-V": 8621.0, "Hartree–Fock": 8639.0, "MP2": 8631.3, "CCSD(T)": 8632.7, "ZBL": 8759.5, "Kr–C": 8170.6, "Molière": 9179.0}, {"distance_Å": 0.4, "r²SCAN": 5932.0, "LDA": 5910.5, "PBE0": 5927.8, "ωB97M-V": 5932.1, "Hartree–Fock": 5948.8, "MP2": 5940.7, "CCSD(T)": 5942.4, "ZBL": 6051.3, "Kr–C": 5612.1, "Molière": 6591.7}, {"distance_Å": 0.45, "r²SCAN": 4272.0, "LDA": 4253.7, "PBE0": 4268.9, "ωB97M-V": 4272.4, "Hartree–Fock": 4288.7, "MP2": 4279.8, "CCSD(T)": 4281.6, "ZBL": 4298.1, "Kr–C": 3957.3, "Molière": 4836.3}, {"distance_Å": 0.5, "r²SCAN": 3178.1, "LDA": 3163.4, "PBE0": 3176.0, "ωB97M-V": 3179.1, "Hartree–Fock": 3193.2, "MP2": 3185.0, "CCSD(T)": 3186.7, "ZBL": 3122.3, "Kr–C": 2851.9, "Molière": 3604.8}, {"distance_Å": 0.6, "r²SCAN": 1822.6, "LDA": 1810.1, "PBE0": 1820.7, "ωB97M-V": 1823.5, "Hartree–Fock": 1837.2, "MP2": 1826.5, "CCSD(T)": 1828.8, "ZBL": 1736.4, "Kr–C": 1560.3, "Molière": 2070.7}, {"distance_Å": 0.7, "r²SCAN": 1050.4, "LDA": 1040.4, "PBE0": 1048.8, "ωB97M-V": 1051.0, "Hartree–Fock": 1062.2, "MP2": 1051.7, "CCSD(T)": 1053.9, "ZBL": 1017.9, "Kr–C": 900.2, "Molière": 1226.9}, {"distance_Å": 0.8, "r²SCAN": 628.9, "LDA": 621.2, "PBE0": 627.9, "ωB97M-V": 629.4, "Hartree–Fock": 638.8, "MP2": 629.2, "CCSD(T)": 631.3, "ZBL": 620.5, "Kr–C": 539.8, "Molière": 742.8}, {"distance_Å": 0.9, "r²SCAN": 396.5, "LDA": 390.7, "PBE0": 396.1, "ωB97M-V": 397.4, "Hartree–Fock": 405.2, "MP2": 396.7, "CCSD(T)": 398.8, "ZBL": 390.1, "Kr–C": 332.9, "Molière": 457.0}, {"distance_Å": 1.0, "r²SCAN": 258.2, "LDA": 253.3, "PBE0": 257.8, "ωB97M-V": 258.9, "Hartree–Fock": 265.9, "MP2": 258.0, "CCSD(T)": 260.0, "ZBL": 251.6, "Kr–C": 209.6, "Molière": 284.7}, {"distance_Å": 1.1, "r²SCAN": 170.3, "LDA": 165.9, "PBE0": 170.0, "ωB97M-V": 170.8, "Hartree–Fock": 177.5, "MP2": 169.9, "CCSD(T)": 171.8, "ZBL": 166.0, "Kr–C": 134.1, "Molière": 179.1}, {"distance_Å": 1.2, "r²SCAN": 112.7, "LDA": 108.6, "PBE0": 112.4, "ωB97M-V": 113.0, "Hartree–Fock": 119.4, "MP2": 111.8, "CCSD(T)": 113.9, "ZBL": 111.7, "Kr–C": 86.83, "Molière": 113.7}, {"distance_Å": 1.3, "r²SCAN": 74.54, "LDA": 70.56, "PBE0": 74.37, "ωB97M-V": 74.94, "Hartree–Fock": 81.31, "MP2": 72.89, "CCSD(T)": 75.21, "ZBL": 76.58, "Kr–C": 56.74, "Molière": 72.63}, {"distance_Å": 1.4, "r²SCAN": 48.75, "LDA": 45.21, "PBE0": 48.62, "ωB97M-V": 49.13, "Hartree–Fock": 54.73, "MP2": 47.29, "CCSD(T)": 49.22, "ZBL": 53.36, "Kr–C": 37.36, "Molière": 46.69}, {"distance_Å": 1.5, "r²SCAN": 31.37, "LDA": 28.24, "PBE0": 31.21, "ωB97M-V": 31.68, "Hartree–Fock": 36.94, "MP2": 30.18, "CCSD(T)": 31.7, "ZBL": 37.75, "Kr–C": 24.75, "Molière": 30.16}, {"distance_Å": 1.6, "r²SCAN": 19.29, "LDA": 16.44, "PBE0": 19.18, "ωB97M-V": 19.56, "Hartree–Fock": 24.36, "MP2": 18.23, "CCSD(T)": 19.55, "ZBL": 27.08, "Kr–C": 16.48, "Molière": 19.58}, {"distance_Å": 1.8, "r²SCAN": 5.985, "LDA": 3.677, "PBE0": 6.019, "ωB97M-V": 6.369, "Hartree–Fock": 10.01, "MP2": 5.548, "CCSD(T)": 6.343, "ZBL": 14.43, "Kr–C": 7.401, "Molière": 8.338}, {"distance_Å": 2.0, "r²SCAN": -0.258, "LDA": -1.71, "PBE0": -0.153, "ωB97M-V": 0.444, "Hartree–Fock": 3.303, "MP2": -0.183, "CCSD(T)": 0.413, "ZBL": 8.001, "Kr–C": 3.367, "Molière": 3.596}, {"distance_Å": 2.2, "r²SCAN": -2.782, "LDA": -4.009, "PBE0": -2.64, "ωB97M-V": -2.031, "Hartree–Fock": 0.351, "MP2": -2.328, "CCSD(T)": -2.067, "ZBL": 4.572, "Kr–C": 1.548, "Molière": 1.566}], "closest_approach": {"about": "The turning point of a head-on collision with that energy in the centre-of-mass frame, by interpolating each method's energies.", "values": [{"energy_eV": 1, "distance_Å": {"r²SCAN": 1.943, "LDA": 1.879, "PBE0": 1.946, "ωB97M-V": 1.972, "Hartree–Fock": 2.121, "MP2": 1.94, "CCSD(T)": 1.97, "ZBL": 2.783, "Kr–C": 2.313, "Molière": 2.309}, "formulas'_errors_in_%_of_r²SCAN's_distance": {"ZBL": 43.3, "Kr–C": 19.1, "Molière": 18.9}, "of_the_methods_but_Hartree–Fock": {"spread_in_%_of_r²SCAN's_distance": 4.8, "against_ZBL": "all stop the atoms closer together"}}, {"energy_eV": 3, "distance_Å": {"r²SCAN": 1.875, "LDA": 1.818, "PBE0": 1.877, "ωB97M-V": 1.893, "Hartree–Fock": 2.013, "MP2": 1.868, "CCSD(T)": 1.892, "ZBL": 2.356, "Kr–C": 2.03, "Molière": 2.043}, "formulas'_errors_in_%_of_r²SCAN's_distance": {"ZBL": 25.6, "Kr–C": 8.2, "Molière": 9.0}, "of_the_methods_but_Hartree–Fock": {"spread_in_%_of_r²SCAN's_distance": 4.0, "against_ZBL": "all stop the atoms closer together"}}, {"energy_eV": 10, "distance_Å": {"r²SCAN": 1.722, "LDA": 1.68, "PBE0": 1.722, "ωB97M-V": 1.727, "Hartree–Fock": 1.8, "MP2": 1.71, "CCSD(T)": 1.727, "ZBL": 1.923, "Kr–C": 1.724, "Molière": 1.757}, "formulas'_errors_in_%_of_r²SCAN's_distance": {"ZBL": 11.7, "Kr–C": 0.2, "Molière": 2.1}, "of_the_methods_but_Hartree–Fock": {"spread_in_%_of_r²SCAN's_distance": 2.7, "against_ZBL": "all stop the atoms closer together"}}, {"energy_eV": 30, "distance_Å": {"r²SCAN": 1.51, "LDA": 1.488, "PBE0": 1.509, "ωB97M-V": 1.512, "Hartree–Fock": 1.551, "MP2": 1.501, "CCSD(T)": 1.512, "ZBL": 1.569, "Kr–C": 1.453, "Molière": 1.501}, "formulas'_errors_in_%_of_r²SCAN's_distance": {"ZBL": 3.9, "Kr–C": -3.7, "Molière": -0.6}, "of_the_methods_but_Hartree–Fock": {"spread_in_%_of_r²SCAN's_distance": 1.6, "against_ZBL": "all stop the atoms closer together"}}, {"energy_eV": 100, "distance_Å": {"r²SCAN": 1.229, "LDA": 1.219, "PBE0": 1.228, "ωB97M-V": 1.23, "Hartree–Fock": 1.246, "MP2": 1.226, "CCSD(T)": 1.231, "ZBL": 1.229, "Kr–C": 1.167, "Molière": 1.228}, "formulas'_errors_in_%_of_r²SCAN's_distance": {"ZBL": 0.0, "Kr–C": -5.0, "Molière": 0.0}, "of_the_methods_but_Hartree–Fock": {"spread_in_%_of_r²SCAN's_distance": 1.0, "against_ZBL": "they disagree on the sign"}}, {"energy_eV": 300, "distance_Å": {"r²SCAN": 0.964, "LDA": 0.96, "PBE0": 0.964, "ωB97M-V": 0.965, "Hartree–Fock": 0.971, "MP2": 0.964, "CCSD(T)": 0.966, "ZBL": 0.959, "Kr–C": 0.922, "Molière": 0.989}, "formulas'_errors_in_%_of_r²SCAN's_distance": {"ZBL": -0.5, "Kr–C": -4.4, "Molière": 2.5}, "of_the_methods_but_Hartree–Fock": {"spread_in_%_of_r²SCAN's_distance": 0.6, "against_ZBL": "all stop the atoms farther apart"}}, {"energy_eV": 1000, "distance_Å": {"r²SCAN": 0.709, "LDA": 0.707, "PBE0": 0.709, "ωB97M-V": 0.709, "Hartree–Fock": 0.711, "MP2": 0.71, "CCSD(T)": 0.71, "ZBL": 0.703, "Kr–C": 0.68, "Molière": 0.74}, "formulas'_errors_in_%_of_r²SCAN's_distance": {"ZBL": -0.8, "Kr–C": -4.1, "Molière": 4.4}, "of_the_methods_but_Hartree–Fock": {"spread_in_%_of_r²SCAN's_distance": 0.3, "against_ZBL": "all stop the atoms farther apart"}}, {"energy_eV": 3000, "distance_Å": {"r²SCAN": 0.51, "LDA": 0.509, "PBE0": 0.51, "ωB97M-V": 0.51, "Hartree–Fock": 0.511, "MP2": 0.51, "CCSD(T)": 0.51, "ZBL": 0.506, "Kr–C": 0.4921, "Molière": 0.532}, "formulas'_errors_in_%_of_r²SCAN's_distance": {"ZBL": -0.7, "Kr–C": -3.5, "Molière": 4.4}, "of_the_methods_but_Hartree–Fock": {"spread_in_%_of_r²SCAN's_distance": 0.3, "against_ZBL": "all stop the atoms farther apart"}}]}, "momentum_transfer_cross_section": {"about": "The classical scattering integral of 1 − cos θ over the impact area, at that energy in the centre-of-mass frame, by our own quadrature. A calculated curve counts only where it's positive, so the pair's attraction is left out. The nuclear stopping is the energy that the moving atom loses to one at rest, integrated over the impact area, and so is that area times half its loss in a head-on collision. It's for the elements' mean masses, and leaves out electronic stopping.", "values": [{"energy_eV": 100, "area_Å²": {"r²SCAN": 5.47, "LDA": 5.37, "PBE0": 5.46, "ωB97M-V": 5.48, "Hartree–Fock": 5.65, "MP2": 5.42, "CCSD(T)": 5.48, "ZBL": 5.48, "Kr–C": 4.89, "Molière": 5.34}, "formulas'_errors_in_%_of_r²SCAN's_area": {"ZBL": 0.3, "Kr–C": -10.6, "Molière": -2.3}, "nuclear_stopping": {"Tc on Te": {"energy_in_the_laboratory_eV": 177, "eV_Å²": {"r²SCAN": 475.0, "ZBL": 476.0}}, "Te on Tc": {"energy_in_the_laboratory_eV": 230, "eV_Å²": {"r²SCAN": 619.0, "ZBL": 621.0}}}}, {"energy_eV": 300, "area_Å²": {"r²SCAN": 3.49, "LDA": 3.46, "PBE0": 3.49, "ωB97M-V": 3.49, "Hartree–Fock": 3.54, "MP2": 3.48, "CCSD(T)": 3.5, "ZBL": 3.41, "Kr–C": 3.14, "Molière": 3.56}, "formulas'_errors_in_%_of_r²SCAN's_area": {"ZBL": -2.2, "Kr–C": -10.1, "Molière": 1.9}, "nuclear_stopping": {"Tc on Te": {"energy_in_the_laboratory_eV": 530, "eV_Å²": {"r²SCAN": 909.0, "ZBL": 888.0}}, "Te on Tc": {"energy_in_the_laboratory_eV": 691, "eV_Å²": {"r²SCAN": 1180.0, "ZBL": 1160.0}}}}, {"energy_eV": 1000, "area_Å²": {"r²SCAN": 1.92, "LDA": 1.91, "PBE0": 1.92, "ωB97M-V": 1.93, "Hartree–Fock": 1.94, "MP2": 1.93, "CCSD(T)": 1.93, "ZBL": 1.9, "Kr–C": 1.77, "Molière": 2.08}, "formulas'_errors_in_%_of_r²SCAN's_area": {"ZBL": -1.5, "Kr–C": -8.0, "Molière": 8.1}, "nuclear_stopping": {"Tc on Te": {"energy_in_the_laboratory_eV": 1767, "eV_Å²": {"r²SCAN": 1670.0, "ZBL": 1650.0}}, "Te on Tc": {"energy_in_the_laboratory_eV": 2303, "eV_Å²": {"r²SCAN": 2180.0, "ZBL": 2150.0}}}}, {"energy_eV": 3000, "area_Å²": {"r²SCAN": 1.05, "LDA": 1.04, "PBE0": 1.05, "ωB97M-V": 1.05, "Hartree–Fock": 1.05, "MP2": 1.05, "CCSD(T)": 1.05, "ZBL": 1.02, "Kr–C": 0.962, "Molière": 1.14}, "formulas'_errors_in_%_of_r²SCAN's_area": {"ZBL": -2.4, "Kr–C": -8.2, "Molière": 8.8}, "nuclear_stopping": {"Tc on Te": {"energy_in_the_laboratory_eV": 5302, "eV_Å²": {"r²SCAN": 2730.0, "ZBL": 2660.0}}, "Te on Tc": {"energy_in_the_laboratory_eV": 6910, "eV_Å²": {"r²SCAN": 3560.0, "ZBL": 3470.0}}}}]}, "electronic_states": {"about": "In r²SCAN. The screening is the energy as a share of the bare nuclei's repulsion. The spin is the excess of electrons with one spin over those with the other, or 2S. Where S² is well over S(S + 1), the determinant mixes several spin states, and its spin needn't be the true ground state's. Other methods' spins are given where their lowest configuration's differs. A dipole is positive if the second atom's end is. The next configuration's energy is over the lowest's, and is given only where one that was run lies within 1 eV. It has to differ in its numbers of σ, π, δ or φ electrons, or of doubly filled orbitals.", "values": [{"distance_Å": 0.35, "screening": 0.0937, "electrons": "36 σ, 39 π, 16 δ, 4 φ", "spin": 1, "S²": 0.76, "highest_filled_level_eV": -4.46, "dipole_D": -2.77, "starts_tried": 15}, {"distance_Å": 0.4, "screening": 0.0737, "electrons": "36 σ, 38 π, 17 δ, 4 φ", "spin": 3, "S²": 3.77, "highest_filled_level_eV": -3.81, "dipole_D": -3.08, "starts_tried": 24}, {"distance_Å": 0.45, "screening": 0.0597, "electrons": "36 σ, 37 π, 18 δ, 4 φ", "spin": 3, "S²": 3.76, "highest_filled_level_eV": -3.99, "dipole_D": -2.95, "next_configuration_eV": 0.63, "starts_tried": 21}, {"distance_Å": 0.5, "screening": 0.0494, "electrons": "36 σ, 38 π, 19 δ, 2 φ", "spin": 5, "S²": 8.76, "highest_filled_level_eV": -3.76, "dipole_D": -3.94, "next_configuration_eV": 0.1, "starts_tried": 28}, {"distance_Å": 0.6, "screening": 0.034, "electrons": "37 σ, 40 π, 18 δ", "spin": 3, "S²": 3.76, "highest_filled_level_eV": -4.03, "dipole_D": -0.14, "next_configuration_eV": 0.72, "starts_tried": 24}, {"distance_Å": 0.7, "screening": 0.0228, "electrons": "38 σ, 40 π, 17 δ", "spin": 1, "S²": 0.76, "highest_filled_level_eV": -1.89, "dipole_D": 1.81, "next_configuration_eV": 0.2, "starts_tried": 20}, {"distance_Å": 0.8, "screening": 0.0156, "electrons": "38 σ, 41 π, 16 δ", "spin": 1, "S²": 0.76, "highest_filled_level_eV": -3.43, "dipole_D": 2.65, "next_configuration_eV": 0.62, "starts_tried": 13}, {"distance_Å": 0.9, "screening": 0.0111, "electrons": "37 σ, 42 π, 16 δ", "spin": 3, "S²": 3.76, "highest_filled_level_eV": -4.49, "dipole_D": 1.81, "starts_tried": 12}, {"distance_Å": 1.0, "screening": 0.00802, "electrons": "37 σ, 42 π, 16 δ", "spin": 3, "S²": 3.76, "highest_filled_level_eV": -4.98, "dipole_D": 1.59, "starts_tried": 11}, {"distance_Å": 1.1, "screening": 0.00582, "electrons": "37 σ, 42 π, 16 δ", "spin": 3, "S²": 3.76, "highest_filled_level_eV": -4.88, "dipole_D": 1.31, "starts_tried": 13}, {"distance_Å": 1.2, "screening": 0.0042, "electrons": "37 σ, 42 π, 16 δ", "spin": 3, "S²": 3.76, "highest_filled_level_eV": -4.49, "dipole_D": 0.86, "spin_in_other_methods": {"LDA": 1, "MP2": 1}, "next_configuration_eV": 0.29, "starts_tried": 44}, {"distance_Å": 1.3, "screening": 0.00301, "electrons": "39 σ, 40 π, 16 δ", "spin": 1, "S²": 0.75, "highest_filled_level_eV": -3.81, "dipole_D": 1.9, "spin_in_other_methods": {"Hartree–Fock": 3}, "next_configuration_eV": 0.01, "starts_tried": 45}, {"distance_Å": 1.4, "screening": 0.00212, "electrons": "39 σ, 40 π, 16 δ", "spin": 1, "S²": 0.76, "highest_filled_level_eV": -4.3, "dipole_D": 1.18, "spin_in_other_methods": {"Hartree–Fock": 5}, "next_configuration_eV": 0.5, "starts_tried": 33}, {"distance_Å": 1.5, "screening": 0.00146, "electrons": "40 σ, 40 π, 15 δ", "spin": 1, "S²": 0.76, "highest_filled_level_eV": -4.38, "dipole_D": 0.13, "spin_in_other_methods": {"Hartree–Fock": 5}, "next_configuration_eV": 0.36, "starts_tried": 37}, {"distance_Å": 1.6, "screening": 0.000958, "electrons": "40 σ, 40 π, 15 δ", "spin": 1, "S²": 0.76, "highest_filled_level_eV": -4.4, "dipole_D": -0.24, "spin_in_other_methods": {"Hartree–Fock": 5}, "next_configuration_eV": 0.41, "starts_tried": 44}, {"distance_Å": 1.8, "screening": 0.000335, "electrons": "39 σ, 42 π, 14 δ", "spin": 5, "S²": 8.76, "highest_filled_level_eV": -4.58, "dipole_D": -1.84, "spin_in_other_methods": {"LDA": 1, "ωB97M-V": 3, "MP2": 1, "CCSD(T)": 1}, "next_configuration_eV": 0.1, "starts_tried": 41}, {"distance_Å": 2.0, "screening": -1.6e-05, "electrons": "39 σ, 42 π, 14 δ", "spin": 5, "S²": 8.77, "highest_filled_level_eV": -4.72, "dipole_D": -2.59, "next_configuration_eV": 0.49, "starts_tried": 39}, {"distance_Å": 2.2, "screening": -0.00019, "electrons": "39 σ, 42 π, 14 δ", "spin": 5, "S²": 8.78, "highest_filled_level_eV": -4.89, "dipole_D": -3.33, "next_configuration_eV": 0.78, "starts_tried": 37}]}, "convergence_with_the_basis": [{"distance_Å": 0.5, "r²SCAN_eV": {"double_zeta": 3205.9, "triple_zeta": 3178.1, "quadruple_zeta": 3162.1}, "triple_over_quadruple_in_%": 0.5}, {"distance_Å": 1.0, "r²SCAN_eV": {"double_zeta": 261.3, "triple_zeta": 258.2, "quadruple_zeta": 256.8}, "triple_over_quadruple_in_%": 0.5}, {"distance_Å": 1.5, "r²SCAN_eV": {"double_zeta": 31.81, "triple_zeta": 31.37, "quadruple_zeta": 31.23}, "triple_over_quadruple_in_%": 0.4}, {"distance_Å": 1.8, "r²SCAN_eV": {"double_zeta": 6.048, "triple_zeta": 5.985, "quadruple_zeta": 5.947}, "triple_over_quadruple_in_%": 0.6}], "against_VASP": {"about": "How close VASP's PAW files can come. These are other runs than those above: r²SCAN without spin and with Fermi smearing of 0.3 eV, for the pair and its atoms, so that both codes treat spin and occupations alike. The values are free energies. VASP had its PBE-made files, a cubic box of 11 Å and the stated cutoff. Its error is against PySCF with all electrons, and includes those of its frozen cores, its overlapping spheres, its cutoff and its box, and that of PySCF's basis. The box's reached 3.5% in tests with Cs, at 3 eV. VASP's error is given as a percentage only where the all-electron repulsion is over 3 eV. A null is a run that didn't converge or finish, as VASP's may not where its spheres overlap far.", "values": [{"distance_Å": 1.0, "all_electrons_eV": 256.0, "VASP_eV": {"Tc and Te at 400 eV": 63.27, "Tc_pv and Te at 400 eV": 113.4, "Tc_sv_GW and Te_sv_GW at 900 eV": 279.3}, "error_in_%": {"Tc and Te at 400 eV": -75.3, "Tc_pv and Te at 400 eV": -55.7, "Tc_sv_GW and Te_sv_GW at 900 eV": 9.1}}, {"distance_Å": 1.1, "all_electrons_eV": 167.9, "VASP_eV": {"Tc and Te at 400 eV": 49.12, "Tc_pv and Te at 400 eV": 84.93, "Tc_sv_GW and Te_sv_GW at 900 eV": 174.9}, "error_in_%": {"Tc and Te at 400 eV": -70.7, "Tc_pv and Te at 400 eV": -49.4, "Tc_sv_GW and Te_sv_GW at 900 eV": 4.1}}, {"distance_Å": 1.2, "all_electrons_eV": 109.8, "VASP_eV": {"Tc and Te at 400 eV": 38.81, "Tc_pv and Te at 400 eV": 64.2, "Tc_sv_GW and Te_sv_GW at 900 eV": 112.3}, "error_in_%": {"Tc and Te at 400 eV": -64.7, "Tc_pv and Te at 400 eV": -41.6, "Tc_sv_GW and Te_sv_GW at 900 eV": 2.2}}, {"distance_Å": 1.3, "all_electrons_eV": 71.47, "VASP_eV": {"Tc and Te at 400 eV": 30.95, "Tc_pv and Te at 400 eV": 48.16, "Tc_sv_GW and Te_sv_GW at 900 eV": 72.91}, "error_in_%": {"Tc and Te at 400 eV": -56.7, "Tc_pv and Te at 400 eV": -32.6, "Tc_sv_GW and Te_sv_GW at 900 eV": 2.0}}, {"distance_Å": 1.4, "all_electrons_eV": 45.92, "VASP_eV": {"Tc and Te at 400 eV": 24.5, "Tc_pv and Te at 400 eV": 35.32, "Tc_sv_GW and Te_sv_GW at 900 eV": 46.73}, "error_in_%": {"Tc and Te at 400 eV": -46.6, "Tc_pv and Te at 400 eV": -23.1, "Tc_sv_GW and Te_sv_GW at 900 eV": 1.8}}, {"distance_Å": 1.5, "all_electrons_eV": 28.45, "VASP_eV": {"Tc and Te at 400 eV": 18.31, "Tc_pv and Te at 400 eV": 24.45, "Tc_sv_GW and Te_sv_GW at 900 eV": 28.74}, "error_in_%": {"Tc and Te at 400 eV": -35.7, "Tc_pv and Te at 400 eV": -14.1, "Tc_sv_GW and Te_sv_GW at 900 eV": 1.0}}, {"distance_Å": 1.6, "all_electrons_eV": 16.56, "VASP_eV": {"Tc and Te at 400 eV": 12.08, "Tc_pv and Te at 400 eV": 15.28, "Tc_sv_GW and Te_sv_GW at 900 eV": 16.58}, "error_in_%": {"Tc and Te at 400 eV": -27.0, "Tc_pv and Te at 400 eV": -7.7, "Tc_sv_GW and Te_sv_GW at 900 eV": 0.2}}, {"distance_Å": 1.8, "all_electrons_eV": 3.394, "VASP_eV": {"Tc and Te at 400 eV": 2.447, "Tc_pv and Te at 400 eV": 3.177, "Tc_sv_GW and Te_sv_GW at 900 eV": 3.339}, "error_in_%": {"Tc and Te at 400 eV": -27.9, "Tc_pv and Te at 400 eV": -6.4, "Tc_sv_GW and Te_sv_GW at 900 eV": -1.6}}, {"distance_Å": 2.0, "all_electrons_eV": -2.136, "VASP_eV": {"Tc and Te at 400 eV": -2.405, "Tc_pv and Te at 400 eV": -2.285, "Tc_sv_GW and Te_sv_GW at 900 eV": -2.172}}, {"distance_Å": 2.2, "all_electrons_eV": -4.139, "VASP_eV": {"Tc and Te at 400 eV": -4.226, "Tc_pv and Te at 400 eV": -4.222, "Tc_sv_GW and Te_sv_GW at 900 eV": -4.153}}, {"distance_Å": 2.4, "all_electrons_eV": -4.527, "VASP_eV": {"Tc and Te at 400 eV": -4.547, "Tc_pv and Te at 400 eV": -4.556, "Tc_sv_GW and Te_sv_GW at 900 eV": -4.524}}]}, "notes_on_the_results": {"doubts": ["r²SCAN's lowest free Tc atom has a hybrid of s and dz², where Hartree–Fock's and CCSD(T)'s is d⁵s². So their curves end in unlike atoms, and r²SCAN's last few eV are less sure, as are the formulas' errors against them.", "At 1.4 Å a coupled-cluster amplitude is over 0.25, so one determinant describes the pair poorly, and MP2 and CCSD(T) are less sure there."]}, "run_times": ["a free atom's levels in PySCF, in r²SCAN and then Hartree–Fock, to choose its frozen core, 2 runs (1 atoms): 5 to 6 s each on 16 vCPUs (AMD EPYC).", "all-electron runs of a free atom in PySCF: a search of its configurations in r²SCAN, and then LDA, PBE0, ωB97M-V, Hartree–Fock, MP2 and CCSD(T), 2 runs (1 atoms): 67 to 128 s each on 16 vCPUs (AMD EPYC).", "all-electron runs of the pair at each distance in PySCF: a search of its configurations in r²SCAN, and then LDA, PBE0, ωB97M-V, Hartree–Fock, MP2 and CCSD(T) (2 atoms): 11,270 s on 32 vCPUs (Intel Xeon).", "a search of the pair's configurations, in all-electron Hartree–Fock in PySCF (2 atoms): 2,949 s on 16 vCPUs (AMD EPYC).", "all-electron runs of a free atom in PySCF, from each high-spin filling of its s and d orbitals: r²SCAN, LDA, PBE0, ωB97M-V, Hartree–Fock, MP2 and CCSD(T) (1 atoms): 650 s on 16 vCPUs (Intel Xeon).", "all-electron runs of the pair in PySCF, in each method, from its free atoms' Hartree–Fock orbitals (2 atoms): 1,082 s on 16 vCPUs (AMD EPYC).", "all-electron r²SCAN single points without spin in PySCF, of the pair and its atoms (2 atoms): 270 s on 16 vCPUs (AMD EPYC)."]}